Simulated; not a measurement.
{"formula": "LaVSi3", "space_group": "P6_3/mmc", "property": "magnetic ground state among collinear orders", "method": {"name": "r²SCAN", "program": "dft", "known_error": "On metals of V to Ni other than oxides and halides in our tests, it told rightly whether a magnet has a net moment or is an antiferromagnet in 82 of 96, made strong magnets' net moments 14% too large on average, and gave moments to 13 of 22 that have no magnetic order. Its competing phases and elements may have used any of our builds. Put on one zero, their energies agreed within 0.13 meV per atom in nine of ten, but about one magnetic run in fifty ended in another state."}, "notes": ["The moments are spins alone, and a site's is that within a sphere whose radius is about 0.4 of its atom's shortest bond.", "Plain r²SCAN's moments in the antiferromagnetic metals that we tested were about right where the measured ones are large, but 1 to 2 μB too high where those are about 2 μB or less. Plain r²SCAN also gives moments, small or large, to many metals that have no magnetic order."], "caution": "Some of these results are doubtful; see the notes after them.", "values": {"magnetic_order": "antiferromagnetic", "kind_of_order_is_decided_in_this_method": true, "net_moment_μB_per_formula_unit": 0.0, "site_moments_μB": {"V": [1.27, -1.27]}, "list_of_orders": [{"order": "the ground state's order (spins opposed in all of the V–V pairs at 2.85 Å and none at 6.09 Å)", "energy_meV_per_magnetic_atom": -95}, {"order": "spins opposed in all of the V–V pairs at 2.85 Å and 2/3 at 6.09 Å", "energy_meV_per_magnetic_atom": -63}, {"order": "spins opposed in half of the V–V pairs at 2.85 Å and none at 6.09 Å (0.8 μB on V)", "energy_meV_per_magnetic_atom": -26}, {"order": "parallel spins (0.4 μB on V)", "energy_meV_per_magnetic_atom": 0}]}, "structure": {"cell": {"a": 6.089, "c": 5.701}, "sites": [["La", "2c", "1/3", "2/3", 0.25], ["V", "2a", 0, 0, 0], ["Si", "6h", 0.7998, 0.5996, 0.25]], "relaxed_in": "r²SCAN", "starting_structure": "a calculated one from the Alexandria database"}, "ground_state": {"method": "r²SCAN", "program": "dft", "energy_above_hull_meV_per_atom": 29}, "notes_on_the_results": {"notes": ["By their coarse meshes of k-points, the list's energies can be several meV off.", "Spins are opposed in all of the V–V pairs at 2.85 Å. The spins form alternating (001) layers, 2.9 Å apart. Only some starts reach its moments, and DFT often gives such a metal moments that the real one lacks, so this one's may not be real.", "This is the lowest state found from 15 collinear starts. The list's distances and energies, per V, are from rougher runs with fewer k-points, on one structure close to the final one. With the two compared states relaxed and with the full k-points, this state lies 71 meV per V below the state without moments. The list leaves out further states, from +1.4 up."]}}